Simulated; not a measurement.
{"formula": "Ta2Te3S", "space_group": "P-6m2", "property": "magnetic ground state among collinear orders", "method": {"name": "r²SCAN+rVV10", "program": "dft", "known_error": "On metals with no moment on V to Ni or in an f shell in our tests, it told rightly whether a magnet has a net moment or is an antiferromagnet in 4 of 7, gave moments to 7 of 18 that have no magnetic order, and made weak magnets' moments several times too large. Its competing phases and elements may have used any of our builds. Put on one zero, their energies agreed within 0.13 meV per atom in nine of ten, but about one magnetic run in fifty ended in another state."}, "notes": ["The moments are spins alone, and a site's is that within a sphere whose radius is about 0.4 of its atom's shortest bond.", "A label such as Ta1 counts that element's sites, in the structure's order.", "The values with spin–orbit coupling rest on a further run, with no atom moved and the spins started along c. All the others leave it out.", "The magnetic orders were compared without spin–orbit coupling, which is strong on Ta, and can change which is lowest.", "r²SCAN+rVV10 can give a metal moments that are too large, or that the real one lacks, and can choose the wrong order."], "caution": "Some of these results are doubtful; see the notes after them.", "structure": {"cell": {"a": 3.578, "c": 27.38}, "sites": [["Ta", "1a", 0, 0, 0], ["Ta", "1b", 0, 0, 0.5], ["Ta", "2h", "1/3", "2/3", 0.2391], ["Te", "2g", 0, 0, 0.1712], ["Te", "2g", 0, 0, 0.307], ["Te", "2h", "1/3", "2/3", 0.4321], ["S", "2h", "1/3", "2/3", 0.0542]], "relaxed_in": "r²SCAN+rVV10", "starting_structure": "a calculated one from the Alexandria database"}, "values": {"magnetic_order": "ferromagnetic", "kind_of_order_is_decided_in_this_method": false, "net_moment_μB_per_formula_unit": 1.39, "magnetisation_T": 0.11, "site_moments_μB": {"Ta1": 0.28, "Ta2": 0.41, "Ta3": 0.39}, "spin_polarisation_at_fermi_level_percent": -22, "with_spin_orbit": {"sizes_of_spin_moments_μB": {"Ta": {"from": 0.0, "to": 0.2}}, "net_spin_moment_μB_per_formula_unit": 0.24}, "without_it_on_the_same_k_points": {"sizes_of_spin_moments_μB": {"Ta": 0.37}, "net_spin_moment_μB_per_formula_unit": 1.37}, "list_of_orders": [{"order": "parallel spins", "energy_meV_per_magnetic_atom": 0}, {"order": "spins opposed in all of the Ta1–Ta3 pairs at 6.86 Å and all of the Ta2–Ta3 pairs at 7.44 Å", "energy_meV_per_magnetic_atom": 0.1}, {"order": "spins opposed in all of the Ta1–Ta3 pairs at 6.86 Å and none of the Ta2–Ta3 pairs at 7.44 Å", "energy_meV_per_magnetic_atom": 0.1}]}, "ground_state": {"method": "r²SCAN+rVV10", "program": "dft", "energy_above_hull_meV_per_atom": 89}, "notes_on_the_results": {"notes": ["By their coarse meshes of k-points, the list's energies can be several meV off.", "The polarisation is averaged over about 0.1 eV, and is negative since it favours the minority spin.", "The magnetic order is undecided, since the lowest states are too close to rank with confidence. One of them has a net moment of 0.8 μB per formula unit, and the values are for another.", "This is the lowest state found from 11 collinear starts. The list's distances and energies, per Ta, are from rougher runs with fewer k-points, on the structure relaxed from parallel spins. With the two compared states relaxed and with the full k-points, the best other state lies 1.3 meV per Ta higher. The list leaves out further states, from +0.5 up.", "Spin–orbit coupling takes the ground state's density of states at the Fermi level from 0.51 to 0.79 per eV per atom. So large a change may come from a sharp peak, and is then unreliable."]}}